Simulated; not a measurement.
{"formula": "Ag2GeTe3", "space_group": "Cmc2_1", "property": "surface energy and band edges", "of": {"face": "(0 0 1)", "terminations": ["Te, with 2 Te at 0.22 Å beneath it as cut", "2 Ag, with Ge at 0.18 Å beneath it as cut"]}, "method": {"name": "r²SCAN+rVV10 on a slab", "program": "dft"}, "notes": ["The cut breaks 3.9 Ag–Te (2.75 Å) and 2.0 Ge–Te (2.71 Å) bonds per nm², for the two new faces together.", "The slab's two sides differ, so its energy and stress are their means, and any pair of numbers is in the order of the terminations.", "The slab is bare and stoichiometric. A learned potential (PET-OMat) chose its cut.", "The values leave out spin–orbit coupling.", "The remaining notes are on the crystal's structure and ground state.", "The ground state's two gaps alone don't show whether spin–orbit coupling has inverted the bands.", "r²SCAN+rVV10 puts Cu's and Ag's filled d levels too high, so such a compound's gap is typically 0.6 to 1.1 eV too narrow, and can close.", "With spin–orbit coupling a gap in r²SCAN+rVV10 is usually too narrow, unless the bands are inverted, so it needn't be nearer the real one than the gap without."], "caution": "Some of these results are doubtful; see the notes after them.", "structure": {"cell": {"a": 13.237, "b": 7.665, "c": 7.277}, "sites": [["Ag", "8b", 0.1619, 0.1603, 0], ["Ge", "4a", 0, 0.3379, 0.4751], ["Te", "4a", 0, 0.3388, 0.8473], ["Te", "8b", 0.1621, 0.1807, 0.3775]], "relaxed_in": "r²SCAN+rVV10", "starting_structure": "a calculated one from the Alexandria database", "slab": {"atoms": 36, "thickness_A": 21.8, "surface_cell": {"a": 7.65, "b": 7.65, "gamma": 119.9}}}, "values": {"mean_surface_energy_J_per_m2": null, "ionisation_energy_eV": null, "electron_affinity_eV": null}, "ground_state": {"method": "r²SCAN+rVV10", "program": "dft", "energy_above_hull_meV_per_atom": 19, "magnetic_order": "none"}, "notes_on_the_results": {"notes": ["As cut, the slab has an electric field inside, from a polar cut or from charge that passes between its sides, and it wasn't relaxed. Another termination of this face needn't have one. Such a field tilts a slab's levels, and makes its energy depend on its thickness. So its figures are unreliable, and none is given as a value.", "The remaining notes are on the crystal's structure and ground state.", "Another structure of this formula, one from our own calculations in space group Cc, lies 6 meV per atom below the crystal."], "on_the_method": {"known_error": "None applies, since it gives no value."}}, "run_times": {"this_property": ["The learned potential PET-OMat, first guess at the structure, which DFT may not use (12 atoms): 8 s on 4 vCPUs (AMD EPYC).", "The learned potential PET-OMat, screening and relaxations of candidate slabs, 3 runs (at most 128 atoms): from 91 s (1 face) to 6.7 min (12 faces) on 16 vCPUs (AMD EPYC), summing to 9.8 min.", "r²SCAN+rVV10 relaxation in a fixed cell, 8 runs (cell with vacuum): from 33 s (24 atoms, 12 k-points, 6 steps) to 8.8 min (48 atoms, 15 k-points, 17 steps) on 16 vCPUs (AMD EPYC), summing to 22 min.", "r²SCAN+rVV10 single point, 15 runs: from 14 s (24 atoms, 9 k-points, cell with vacuum) to 6.9 min (72 atoms, 40 k-points, cell with vacuum) on 16 vCPUs (AMD EPYC), summing to 25 min.", "r²SCAN+rVV10 single point, 4 runs: from 32 s (24 atoms, 9 k-points, cell with vacuum) to 51 s (12 atoms, 96 k-points) on 4 vCPUs (AMD EPYC), summing to 2.5 min.", "r²SCAN+rVV10 single point with band energies, 2 runs (36 atoms, 16 k-points, bands at 16 k-points, cell with vacuum): 58 to 70 s each on 16 vCPUs (AMD EPYC).", "r²SCAN+rVV10 single point with band energies, 2 runs (12 atoms, bands at 1 k-point): 19 s (48 k-points) and 21 s (64 k-points) on 4 vCPUs (AMD EPYC).", "HSE06 single point with band energies (12 atoms, 48 k-points, bands at 4 k-points): 86 s on 16 vCPUs (AMD EPYC).", "HSE06 single point (12 atoms, 48 k-points): 3.3 min on 16 vCPUs (AMD EPYC).", "HSE06 single point, 2 runs (24 atoms, 9 k-points, cell with vacuum): 83 s to 1.7 min each on 16 vCPUs (AMD EPYC).", "Together these used 18 vCPU-hours.", "These runs were for 5 cuts of its faces together."]}}